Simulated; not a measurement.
{"formula": "Sc2Mg2Tc", "space_group": "I4/mmm", "property": "orbital make-up of the electronic states", "method": {"name": "r²SCAN, with Löwdin's projections of the states", "program": "our DFT code", "known_error": "In our tests on 61 crystals, our DFT code and VASP agreed within 0.05 eV on a centre and 1 point on a share nine times in ten, but another choice of orbitals often changes a share by 10 to 60% of itself, and typically moves a centre by 0.1 eV, or by 0.3 for an early metal's d and 0.7 for a metal's p."}, "notes": ["Our DFT code projects the states on free atoms' orbitals, made orthogonal by Löwdin's method, and our own script averages over energy, so counts and shares are approximate.", "A shell's centre is the mean energy of the middle 80% of its filled states, over all its element's atoms, and its marks are the means around their 10% and 90% points. Its count includes its share of the bonds, so a formally empty shell has one too.", "Energies are from the Fermi level, and states are counted down to −12 eV, or −17 for Sc 3d. A shell may have gaps between its marks, so its centre is a mean and needn't be a level. Weight in a distant band can pull a mark far out, and the centre too.", "Densities of states are of both spins, and are converged to about 5%, except beside narrow peaks and in dips. Those at the Fermi level are averaged over about 0.1 eV, so beside a steep edge they take in its tail.", "The rest of the states lies in shells that aren't named, such as most elements' outer s, or in no orbital, as between the atoms. Most metals' empty p shells aren't projected on, so their neighbours' counts and shares take in part of that weight.", "The d shell of Sc is wide enough to take in part of the neighbours' states, so its weight in the filled states and at the Fermi level can be too high."], "values": {"filled_shells": {"Sc 3d": {"electrons_per_atom": 1.9, "centre_eV": -1.33, "lower_mark_eV": -2.7, "upper_mark_eV": -0.3}, "Tc 4d": {"electrons_per_atom": 6.5, "centre_eV": -1.38, "lower_mark_eV": -2.5, "upper_mark_eV": -0.4}}, "states_at_the_fermi_level_per_eV_per_atom": 0.64, "mean_states_per_eV_per_atom_in_ranges_from_the_fermi_level": {"−1.5 to 0 eV": 1.05, "−0.3 to 0 eV": 0.88, "0 to 0.3 eV": 0.44, "0 to 1.5 eV": 0.52}, "shares_at_the_fermi_level_percent": {"Sc 3d": 36, "Tc 4d": 31, "the rest": 33}, "states_at_the_fermi_level_per_eV_per_atom_of_its_element": {"Sc 3d": 0.58, "Tc 4d": 0.98}}, "structure": {"cell": {"a": 3.327, "c": 18.842}, "sites": [["Sc", "4e", 0, 0, 0.4216], ["Mg", "4e", 0, 0, 0.1969], ["Tc", "2a", 0, 0, 0]], "relaxed_in": "r²SCAN", "starting_structure": "a calculated one from the Alexandria database"}, "ground_state": {"method": "r²SCAN", "program": "our DFT code", "energy_above_hull_meV_per_atom": 0, "magnetic_order": "none"}, "notes_on_the_results": {"notes": ["Within 1.5 eV of the Fermi level the density of states, per eV and atom and averaged over about 0.1 eV, is highest (1.47) at −1.00 eV. It stays above half of that from −2.28 to −0.03 eV, which reaches beyond those 1.5 eV. Within 1.5 eV of the Fermi level it is lowest (0.33) at +0.35 eV."]}, "run_times": {"this_property": ["Our DFT code, r²SCAN single point with density of states (5 atoms, 11×11×11 k-mesh, 20×20×20 k-mesh for the density of states): 14 s on 16 vCPUs (Intel Xeon)."]}}